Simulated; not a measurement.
{"formula": "Ca3GaN3", "space_group": "P6_3/m", "property": "relaxed structure and formation energy", "method": {"name": "r²SCAN", "program": "dft", "known_error": "On compounds other than oxides and halides in our tests, it missed measured formation enthalpies by 0.06 eV per atom and volumes by 1.6% on average. Its competing phases and elements may have used any of our builds. Put on one zero, their energies agreed within 0.13 meV per atom in nine of ten, but about one magnetic run in fifty ended in another state."}, "notes": ["A learned potential took the relaxation's first steps, and DFT finished it. No distortion of lower symmetry was looked for, except any that an order of spins or orbitals brings, so the crystal may be unstable against one.", "The hull is built from a list of measured and predicted phases of these elements, in the same method. Most of those were relaxed by a learned potential and then loosely by DFT, which in a few left the potential's cell as it was.", "The formation energy is relative to fcc Ca, α-Ga and N₂ molecules.", "The relaxed crystal is itself among the listed phases, one from the Materials Project.", "The gap in r²SCAN is typically 20 to 30% too narrow, by our tests."], "caution": "Some of these results are doubtful; see the notes after them.", "values": {"formation_energy_eV_per_atom": -0.964, "energy_above_hull_meV_per_atom": 0, "cohesive_energy_eV_per_atom": 4.32, "band_gap_eV": 1.3, "gap_is_direct": false, "least_direct_gap_eV": 1.51, "density_g_per_cm3": 3.44, "volume_Å3_per_atom": 16.0, "magnetic_order": "none", "dimensions_of_bonding": 3, "is_polar": false, "nearest_neighbours_Å": {"Ga–N": 1.89, "Ca–N": 2.4}, "neighbours": {"Ca": "5 N at 2.40 to 2.58 Å", "Ga": "3 N at 1.89 Å [GaN₃ trigonal plane]", "N": "1 Ga at 1.89 Å and 5 Ca at 2.40 to 2.58 Å"}, "shortest_distances_of_other_pairs_Å": {"Ca–Ga": 2.82, "Ca–Ca": 3.42}, "lowest_mixture_of_other_formulas": [{"formula": "Ca6GaN5", "space_group": "P6_3/mcm", "share_of_atoms": 0.571, "formation_energy_eV_per_atom": -0.975, "structure_is_from": "the Materials Project"}, {"formula": "Ca3Ga2N4", "space_group": "C2/c", "share_of_atoms": 0.429, "formation_energy_eV_per_atom": -0.932, "structure_is_from": "the Materials Project"}], "energy_above_that_mixture_meV_per_atom": -8}, "structure": {"cell": {"a": 7.157, "c": 5.05}, "sites": [["Ca", "6h", 0.3515, 0.069, 0.25], ["Ga", "2c", "1/3", "2/3", 0.25], ["N", "6h", 0.0832, 0.6934, 0.25]], "relaxed_in": "r²SCAN", "before_relaxation": {"source": "a calculated one from the Materials Project", "space_group": "P6_3/m", "cell": {"a": 7.173, "c": 5.065}, "sites": [["Ca", "6h", 0.3515, 0.0693, 0.25], ["Ga", "2c", "1/3", "2/3", 0.25], ["N", "6h", 0.0829, 0.6932, 0.25]]}}, "notes_on_the_results": {"notes": ["Through its 5 N, Ca shares edges with 6 Ca and 1 Ga, and corners with 8 Ca (Ca–N–Ca 92 to 169°) and 3 Ga. Through its 3 N, Ga shares edges with 3 Ca, and corners with 9 Ca.", "Learned potentials relaxed some other structures of this formula and put them higher, and DFT didn't calculate them, so one may still be lower. The nearest is in space group P2_1/c, and is estimated to lie about 25 meV per atom higher.", "No moments survive from a start with parallel spins.", "The band gap is indirect, from M to Γ. The least direct gap lies at Γ."]}, "run_times": {"relaxation_and_ground_state": ["The learned potential PET-MAD, first guess at the structure, which DFT may not use (14 atoms): 12 s on 4 vCPUs (AMD EPYC).", "r²SCAN single point, 2 runs (14 atoms): 12 s (216 k-points) and 13 s (80 k-points, spin-polarised) on 4 vCPUs (AMD EPYC).", "r²SCAN relaxation (14 atoms, 80 k-points, 5 steps): 11 s on 4 vCPUs (AMD EPYC).", "r²SCAN single point with band energies, 2 runs (14 atoms, 80 k-points): 7 s (bands at 11 k-points) and 11 s (bands at 41 k-points) on 4 vCPUs (AMD EPYC).", "Together these used 4.4 vCPU-minutes."]}}